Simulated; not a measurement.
{"formula": "DyCrO4", "space_group": "I4_122", "property": "refractive index and optical absorption", "method": {"name": "r²SCAN+U by independent particles, moved to HSE06's gap, without excitons, local fields, phonons or spin–orbit coupling", "program": "our DFT code", "known_error": "We have no test on magnets or with 4f electrons held in the core, and in our tests on 54 other crystals with direct gaps over 1.2 eV, it missed the refractive index measured below the gap by 3% on average."}, "notes": ["HSE06 can hold up moments and open a false gap in a compound that is really a metal, as many with one d electron or a mixed valence are.", "The onsets share the error of HSE06's gap. In our tests on 44 magnetic insulators of 3d metals, HSE06 missed the measured gap, mostly an edge of absorption, by 0.7 eV on average, and was usually too wide.", "Coordinates of k are in the reciprocal axes of the conventional cell.", "The remaining notes are on the crystal's structure and ground state.", "Dy is calculated as trivalent, with its 4f electrons held in the core, so their moment and levels are left out. Its PAW file is pslibrary's, regenerated with an added f projector that was set by agreement with VASP.", "r²SCAN+U can choose the wrong magnetic order, or give one to a crystal that really has none.", "With a U, an order of the d orbitals can distort a crystal far more than it really does."], "caution": "Some of these results are doubtful; see the notes after them.", "values": {"refractive_index_at_long_wavelengths": 2.16, "electronic_permittivity": 4.65, "refractive_index_at_589_nm": 2.5, "refractive_index_at_589_nm_by_polarisation": {"across c": 2.45, "along c": 2.61}, "birefringence_at_long_wavelengths": 0.178, "birefringence_at_589_nm": 0.161, "abbe_number": null, "onset_of_direct_absorption_at_1_per_μm_eV": 2.32, "onset_above_band_gap_eV": 0.34, "onset_of_direct_absorption_at_10_per_μm_eV": 2.36, "direct_absorption_at_589_nm_per_μm": 0, "efficiency_of_an_ideal_solar_cell_0.5_μm_thick_by_direct_absorption_percent": 9.2}, "structure": {"cell": {"a": 7.106, "c": 6.232}, "sites": [["Dy", "4a", 0, 0, 0], ["Cr", "4b", 0, 0, 0.5], ["O", "16g", 0.005, 0.6829, 0.9243]], "relaxed_in": "r²SCAN+U (U = 1 eV on Cr)", "starting_structure": "a measured one from the Crystallography Open Database"}, "ground_state": {"method": "r²SCAN+U", "program": "our DFT code", "energy_above_hull_meV_per_atom": 0, "magnetic_order_without_4f_moments": "ferromagnetic"}, "notes_on_the_results": {"notes": ["Every transition is moved up by 1.71 eV, which makes the least direct gap 2.32 eV, as in HSE06. The band gap in HSE06 is 1.98 eV, and without phonons nothing is absorbed between the two.", "The transition across r²SCAN+U's least direct gap, at a point near k = (0.33, 0.33, 0.22), is weak: its Kane energy 2|p|²/m is 0.01 eV, as a mean over polarisations (0.02 across c and 0.00 along c). No transition at that point up to 3.0 eV higher has a mean Kane energy of 1 eV. But absorption is strong just above that gap, so the transition across the least direct gap doesn't describe the edge.", "Up to 9 eV, the mean ε₂, smoothed, has 5 peaks, of which the lowest in energy and the most prominent are 6.4 at 2.5 eV, 2.8 at 4.7 eV, 3.2 at 5.7 eV and 6.0 at 7.8 eV.", "The mean index doesn't rise from 656 nm to 486, where it is 2.36 and 1.39, so it has no Abbe number.", "Sunlight (AM1.5G) offers 14.9 mA/cm² above the band gap of 1.98 eV, of which a film 500 nm thick on a mirror, with no reflection at its front, absorbs 6.0 by direct transitions. With only the radiative loss of a perfect absorber with that gap, a film's efficiency would be 9.2%. With so indirect a gap a real film also absorbs with a phonon's help, as silicon does, and could be far more efficient. That is as uncertain as the absorption near the edge.", "The shift exceeds the gap that it corrects, so the strength of the absorption near the edge is uncertain. Where that absorption is strong, the index is uncertain too, even at long wavelengths. In a magnet one shift for all transitions is crude, and those within an ion's own shell, which colour many such crystals, are missing. The 4f electrons of Dy are held in the core, so every transition from or to them is missing, and the real crystal can absorb light below these onsets.", "The remaining notes are on the crystal's structure and ground state.", "The crystal's structure is within 0.1 Å of space group I4_1/amd.", "The crystal's relaxation began in space group Imma with 12 atoms in the primitive cell, and didn't keep that symmetry.", "In our tests on oxides of tetravalent or pentavalent Cr, so narrow a gap in r²SCAN with a U was typically a quarter of HSE06's. So it may be several times too narrow, though the only one that we could set against measurement was too wide."]}, "run_times": {"this_property": ["Our DFT code, HSE06 single point with band energies (12 atoms, 45 k-points, bands at 9 k-points, spin-polarised): 4.3 min on 16 vCPUs (AMD EPYC).", "Our DFT code, r²SCAN+U single point with independent-particle optics, 2 runs (12 atoms, 256 k-points, spin-polarised): 1.7 min (1 k-point for the optics, 36 empty bands) and 32 min (55 empty bands) on 4 vCPUs.", "Together these used 3.4 vCPU-hours."]}}